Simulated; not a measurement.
{"formula": "Cs2MgVF6", "space_group": "Fm-3m", "property": "band gap", "method": {"name": "HSE06, without phonons or spin–orbit coupling", "program": "dft", "known_error": "In our tests on 44 magnetic insulators of 3d metals, HSE06 missed the measured gap, mostly an edge of absorption, by 0.7 eV on average, and was usually too wide."}, "notes": ["Excitations within a partly filled d shell can absorb light far below this gap.", "The remaining notes are on the crystal's structure and ground state.", "r²SCAN+U can choose the wrong magnetic order, or give one to a crystal that really has none."], "caution": "The crystal's structure or ground state is in some doubt; see the notes after the results.", "structure": {"cell": {"a": 8.464}, "sites": [["Cs", "8c", 0.25, 0.25, 0.25], ["Mg", "4a", 0, 0, 0], ["V", "4b", 0.5, 0.5, 0.5], ["F", "24e", 0.2445, 0, 0]], "relaxed_in": "r²SCAN+U (U = 1 eV on V)", "starting_structure": "a calculated one from the Alexandria database"}, "values": {"band_gap_eV": 4.91, "gap_type": "direct", "valence_top_at": "X", "conduction_bottom_at": "X", "least_direct_gap_eV": 4.91, "sizes_of_the_largest_moments_within_atomic_spheres_μB": {"V": 2.35}}, "ground_state": {"method": "r²SCAN+U", "program": "dft", "energy_above_hull_meV_per_atom": 26, "band_gap_eV": 3.68, "magnetic_order": "ferromagnetic", "kind_of_order_is_decided_in_this_method": false}, "notes_on_the_results": {"notes": ["Both edges belong to the majority spin.", "The conduction bands are as low at Γ, to within 0.01 eV.", "The remaining notes are on the crystal's structure and ground state.", "Another structure of this formula, one built by analogy with a form of Cs₂NaVF₆, in space group R-3m, lies 21 meV per atom below the crystal.", "The magnetic order is undecided, since the lowest states are too close to rank with confidence.", "The gap depends on the order: in r²SCAN+U and on the same k-points, another state, with opposed spins and no net moment, has a gap that is 0.08 eV wider."]}, "run_times": {"this_property": ["HSE06 single point (10 atoms, 4×4×4 k-mesh, spin-polarised): 24 s on 16 vCPUs (Intel Xeon)."]}}